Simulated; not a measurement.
{"formula": "RuB2", "space_group": "Pmmn", "property": "surface energy and work function", "of": {"face": "(1 1 0)", "termination": "B, with Ru at 0.48 Å beneath it as cut"}, "method": {"name": "r²SCAN on a slab", "program": "dft", "known_error": "In our r²SCAN tests, work functions were 0.2 eV too low on average and up to 0.7 (37 faces of 16 crystals), and five elements' mean surface energies within 21% of measurement; compounds' are untested."}, "notes": ["The surface stress is rough: in our test on one face of a metal, it went from 0.8 to 1.9 N/m with the mesh and the thickness.", "The slab is bare and stoichiometric. A learned potential (PET-OMat) chose its cut and starting positions, from which r²SCAN relaxed it. A reconstruction may have been missed, and no other thickness was tried."], "caution": "The crystal's structure or ground state is in some doubt; see the notes after the results.", "values": {"surface_energy_J_per_m2": 2.19, "work_function_eV": 5.3, "tensile_surface_stress_averaged_over_directions_N_per_m": 1.7, "outer_atoms_move_out_from_slab_middle_A": {"B": -0.14}}, "structure": {"origin_choice": 2, "cell": {"a": 2.867, "b": 4.644, "c": 4.038}, "sites": [["Ru", "2a", 0.25, 0.25, 0.1532], ["B", "4e", 0.25, 0.054, 0.6374]], "relaxed_in": "r²SCAN", "starting_structure": "a measured one from the Crystallography Open Database", "slab": {"atoms": 30, "thickness_A": 12.2, "surface_cell": {"a": 4.04, "b": 5.46, "gamma": 90.0}}}, "ground_state": {"method": "r²SCAN", "program": "dft", "energy_above_hull_meV_per_atom": 0, "magnetic_order": "none"}, "notes_on_the_results": {"notes": ["The cut breaks 18.2 Ru–B (2.18 Å), 18.2 Ru–Ru (2.87 to 3.00 Å) and 9.1 B–B (1.88 Å) bonds per nm², for the two new faces together.", "The remaining notes are on the crystal's structure and ground state.", "Learned potentials relaxed some other structures of this formula and put them higher, and DFT didn't calculate them, so one may still be lower."]}, "run_times": {"this_property": ["The learned potential PET-OMat, first guess at the structure, which DFT may not use (6 atoms): 11 s on 4 vCPUs (AMD EPYC).", "The learned potential PET-OMat, screening and relaxations of candidate slabs, 3 runs (at most 112 atoms): from 40 s (1 face) to 2.9 min (12 faces) on 16 vCPUs (AMD EPYC), summing to 4.3 min.", "r²SCAN relaxation in a fixed cell, 4 runs (cell with vacuum): from 61 s (24 atoms, 104 k-points, 4 steps) to 3.8 min (36 atoms, 64 k-points, 6 steps) on 16 vCPUs (AMD EPYC), summing to 7.8 min.", "r²SCAN single point, 6 runs: from 9 s (6 atoms, 3,876 k-points) to 63 s (36 atoms, 121 k-points, cell with vacuum) on 16 vCPUs (AMD EPYC), summing to 3.0 min.", "r²SCAN single point, 2 runs (6 atoms): 21 s (3,724 k-points) and 35 s (3,780 k-points) on 4 vCPUs (Intel Xeon).", "Together these used 4.1 vCPU-hours.", "These runs were for 4 cuts of its faces together."]}}